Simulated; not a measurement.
{"formula": "LaSi10", "space_group": "P6_3/mmc", "property": "electric field gradients and quadrupole couplings", "method": {"name": "r²SCAN", "program": "dft", "known_error": "In our tests on 74 crystals, 83 quadrupole couplings of various elements lay typically 10% from the measured ones, and within 25% four times in five, though small ones can be far off."}, "notes": ["The gradients are for atoms at rest. Vzz is the tensor's principal value of largest size. A coupling is the size of eQVzz/h, for the isotope's tabulated quadrupole moment Q (Stone, IAEA, INDC(NDS)-0833, 2021). A site's number counts its element's sites in the structure's order."], "caution": "Some of these results are doubtful; see the notes after them.", "values": {"sites": {"La": {"Vzz_1e21_V_per_m2": 9.63, "asymmetry": 0.0, "Vzz_axis": "along c", "isotope": "139La", "quadrupole_coupling_size_MHz": 48.0, "highest_NQR_line_MHz": 10.3}, "Si1": {"Vzz_1e21_V_per_m2": -2.4, "asymmetry": 0.0}, "Si2": {"Vzz_1e21_V_per_m2": 4.1, "asymmetry": 0.77}, "Si3": {"Vzz_1e21_V_per_m2": -1.78, "asymmetry": 0.02}, "Si4": {"Vzz_1e21_V_per_m2": -0.51, "asymmetry": 0.45}}}, "structure": {"cell": {"a": 9.606, "c": 4.737}, "sites": [["La", "2c", "1/3", "2/3", 0.25], ["Si", "2b", 0, 0, 0.25], ["Si", "6h", 0.1427, 0.2854, 0.25], ["Si", "6h", 0.5234, 0.0468, 0.25], ["Si", "6h", 0.8159, 0.6318, 0.25]], "relaxed_in": "r²SCAN", "starting_structure": "a calculated one from the Open Quantum Materials Database"}, "ground_state": {"method": "r²SCAN", "program": "dft", "energy_above_hull_meV_per_atom": 281, "magnetic_order": "none"}, "notes_on_the_results": {"notes": ["At Si1, Si2, Si3 and Si4, a coarser mesh of k-points may change the gradient by up to a quarter, or by 0.04 × 10²¹ V/m² where it is small."]}, "run_times": {"this_property": ["r²SCAN single point with electric field gradients, 2 runs (22 atoms): 5 s (275 k-points) and 13 s (686 k-points) on 16 vCPUs."]}}